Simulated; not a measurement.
{"title": "Oxidant's insertion, on hydroxylated anatase TiO₂(001), with 4.7 terminal OH per nm²: first Ti(NMe₂)₄ binds at O–H and loses NMe₂ as HNMe₂; and in this step O₃ enters a C–H bond of the grafted group's NMe₂", "sort": "oxidant's insertion", "process": "Steps of this sort occur in a co-reactant's half-cycle of atomic layer deposition. These molecules and this surface are one of many combinations that were calculated for comparison, and need not be a working process.", "equation": "O–Ti(NMe₂)₃* + O₃ → O–Ti(NMe₂)₂(NMeCH₂–OOOH)*", "notation": "A star marks what is bound to the surface. The atoms before a grafted atom count the surface's hydrogens that its ligands have taken, and it may be bonded to more. NMe₂ is dimethylamido.", "surface": "hydroxylated anatase TiO₂(001), with 4.7 terminal OH per nm², carrying the product of O–H* + Ti(NMe₂)₄ → O–Ti(NMe₂)₃* + HNMe₂. Its Ti atom is bonded to one O of the face's own", "molecules": ["Ti(NMe₂)₄, tetrakis(dimethylamido)titanium (TDMAT)", "O₃, ozone"], "series": [{"series": "on several surfaces: first Ti(NMe₂)₄ binds at X–H and loses NMe₂ as HNMe₂; and in this step O₃ enters a C–H bond of the grafted group's NMe₂", "what_changes": "the surface", "here": "hydroxylated anatase TiO₂(001), with 4.7 terminal OH per nm²"}, {"series": "on hydroxylated anatase TiO₂(001), with 4.7 terminal OH per nm²: first TiL₄ binds at O–H and loses L as HL; and in this step O₃ enters a C–H bond of the grafted group's L", "what_changes": "the ligand L", "here": "NMe₂"}], "method": {"slab": "The slab was cut from the bulk crystal, with 4 trilayers, of which the lowest 2 are held. Split water has opened every third row of its Ti–O–Ti bridges, at places that were sought with the learned potential PET-MAD and ranked in r²SCAN+rVV10. Its back has the same ending, which is held too. The cell has r²SCAN+rVV10's own lattice constants. The spacing of the opened rows is this cell's, and the slab leaves out the real clean face's reconstruction. One OH in six gives no hydrogen bond. For this record DFT relaxed all but the 63 held atoms of the slab's 153 (Ti₃₇C₆H₂₉N₃O₇₈), in a periodic cell of 11.33 by 11.33 Å at 90° (1.28 nm²) that is 30 Å high.", "dft": "Plane-wave PAW DFT in our DFT code, with a cutoff of 540 eV (around which the plane waves fade out), a 2×2 mesh of k-points shifted from Γ by 0.5 and 0.5 of a step, Gaussian smearing of 0.01 eV and a dipole correction. Each gas is one molecule in a box, at the same cutoff. Structures were converged on r²SCAN+rVV10's own forces, to 0.03 eV/Å unless a doubt says otherwise, by our optimiser, in which a learned potential only chooses the next point. Each energy is then a single point with a search for lower electronic states, magnetic ones included. The values in HSE06-D3(BJ), rev-vdW-DF2 and RPBE are such single points on r²SCAN+rVV10's structures, and not those methods' own minima or saddles. RPBE has no dispersion term, so can put a state that dispersion binds, as it does a large adsorbed molecule, far too high.", "search": "Paths were searched with the potential PET-MAD (PET-MAD-S 1.6, learned from r²SCAN without spin), with D3(BJ) added. From 6 choices of reacting atoms it relaxed 328 poses with the bonds half made, tried to climb from 54 of them to saddles, and drove the bonds from 20 other starts, and found 19 paths, repeats included. The choices were of these sorts: at a CH₃ bonded to one N; at a CH₃ bonded to one N and one Ti. A second learned potential made 181 further searches for saddles and relaxed 200 poses of the adsorbed gas. 6 of the lowest paths were then tried in DFT. The record gives one that runs downhill from the gas if there is one, and otherwise the lowest, preferring those without side reactions. Each saddle has a negative curvature in DFT, and was followed down on both sides. A lower path, or another reaction altogether, may exist. Any barrier between the gas and the path's start wasn't searched for in DFT.", "zero_point_terms": "They are harmonic, from the vibrations of 8 atoms at and around the reacting bonds, with all the others held. Each is for r²SCAN+rVV10's own states, and needn't suit a method whose value is between others."}, "known_errors": ["This sort of step hasn't been checked against measurements. Where 17 of our saddles' energies from the gas were set against experiments, mostly for small molecules on silicon and metals, r²SCAN+rVV10 was off by 0.38 eV on average (70% of their mean size), and too low in 16. On the same structures the error was 0.30 eV (55%) in rev-vdW-DF2, 0.28 eV (51%) in RPBE.", "In 97 random steps of this kind, searched with one potential, a second search with twice the tries found a path more than 0.1 eV lower, or one with no barrier, in 16, where barriers averaged 0.9 eV. Three slower ones hadn't ended, and neither search can find a mechanism that wasn't among its routes.", "On our structures, mostly of non-metals, VASP's single points repeated 133 of r²SCAN+rVV10's barriers to 0.008 eV on average (1% of their mean size), and 159 reaction energies to 0.012 eV (1%). A finer k-mesh moved such values by under 0.01 eV on average (under 1%), and by 0.17 eV at most.", "Energies are electronic ones, extrapolated to no smearing, with no zero-point, thermal or entropy terms and no spin–orbit coupling. They hold for this slab and coverage, and the slab's size wasn't varied for this case."], "doubts": ["Ozone is partly a diradical, which one determinant describes poorly, so its barriers are less sure than the others'.", "Some of these results are doubtful; see the notes after them."], "reacting_bonds": {"site_and_mechanism": "at a CH₃ bonded to one N and one Ti", "bonds_to_form": ["C145–O154", "H149–O156"], "bonds_to_break": ["C145–H149"]}, "outcome": "Two saddles were found on the path.", "values": [{"quantity": "barrier", "definition": "The energy of saddle 1 less that of the adsorbed complex. It's the path's largest rise from a minimum to a later saddle. The path itself starts 0.19 eV above the latter, and no barrier between those two was calculated. In RPBE, another of the path's saddles or minima gives a larger value, which is the one given.", "eV": {"r²SCAN+rVV10": 0.54, "HSE06-D3(BJ)": 0.54, "rev-vdW-DF2": 0.15, "RPBE": 0.1}, "agreement": "The slab's 3 methods with dispersion span 0.39 eV, or 72% of r²SCAN+rVV10's value.", "zero_point_term_to_add_eV": {"r²SCAN+rVV10": -0.14}}, {"quantity": "saddle's energy from the gas", "definition": "The energy of saddle 1 less that of the reactants apart. It's negative where the saddle lies below the gas's level.", "eV": {"r²SCAN+rVV10": -0.8, "HSE06-D3(BJ)": -0.36, "rev-vdW-DF2": -0.61, "RPBE": 0.13}, "agreement": "The slab's 3 methods with dispersion agree on the sign, and span 0.44 eV, or 55% of r²SCAN+rVV10's value. RPBE, without dispersion, has the opposite sign to r²SCAN+rVV10.", "zero_point_term_to_add_eV": {"r²SCAN+rVV10": -0.07}}, {"quantity": "reverse barrier", "definition": "The energy of saddle 1 less that of the path's end. It's the largest such rise on the way back from the path's end.", "eV": {"r²SCAN+rVV10": 1.74, "HSE06-D3(BJ)": 2.08, "rev-vdW-DF2": 1.5, "RPBE": 1.27}, "agreement": "The slab's 3 methods with dispersion span 0.58 eV, or 33% of r²SCAN+rVV10's value.", "zero_point_term_to_add_eV": {"r²SCAN+rVV10": -0.21}}, {"quantity": "largest rise", "definition": "Each method's own largest rise from one state to a later one, between the reactants and the products, among the states that it calculated. In r²SCAN+rVV10 it's from the adsorbed complex to saddle 1.", "eV": {"r²SCAN+rVV10": 0.54, "HSE06-D3(BJ)": 0.54, "rev-vdW-DF2": 0.15, "RPBE": 0.48}, "agreement": "The slab's 3 methods with dispersion span 0.39 eV, or 72% of r²SCAN+rVV10's value.", "zero_point_term_to_add_eV": {"r²SCAN+rVV10": -0.14}}, {"quantity": "adsorption energy, with the surface already a radical", "definition": "The energy of the adsorbed complex less that of the reactants apart. In that state the surface already has unpaired spins, so the gas isn't merely adsorbed. Only places near the reacting sites were searched.", "eV": {"r²SCAN+rVV10": -1.34, "HSE06-D3(BJ)": -0.9, "rev-vdW-DF2": -0.76, "RPBE": 0.48}, "agreement": "The slab's 3 methods with dispersion agree on the sign, and span 0.58 eV, or 43% of r²SCAN+rVV10's value. RPBE, without dispersion, has the opposite sign to r²SCAN+rVV10.", "zero_point_term_to_add_eV": {"r²SCAN+rVV10": 0.07}}, {"quantity": "reaction energy", "definition": "The energy of the path's end less that of the reactants apart. It's negative where the step releases energy. The product is the minimum in which this path ends, and may not be the lowest.", "eV": {"r²SCAN+rVV10": -2.54, "HSE06-D3(BJ)": -2.44, "rev-vdW-DF2": -2.11, "RPBE": -1.14}, "agreement": "The slab's 3 methods with dispersion agree on the sign, and span 0.43 eV, or 17% of r²SCAN+rVV10's value. RPBE, without dispersion, has the same sign as r²SCAN+rVV10.", "zero_point_term_to_add_eV": {"r²SCAN+rVV10": 0.14}}], "rate_constants": {"about": "log₁₀ of rates in s⁻¹ over one saddle at one site, by harmonic transition-state theory. Each takes its method's energies, and r²SCAN+rVV10's quantum vibrations of the atoms that the zero-point terms cover, with those under 50 cm⁻¹ raised to that. The spread is that of the methods with dispersion. It isn't the whole error, since tunnelling, other paths, anharmonic motion and the other atoms' entropy are left out. None is given where a barrier is too low for the theory, or from a molecule that the method binds by under 3kT. They haven't been checked against measurements, and aren't rates of growth or etching.", "tables": [{"of": "From the gas over saddle 1. It's for a free site and an ideal gas at 1 Torr, and holds while adsorbed molecules mostly desorb again. None is given where they would mostly fill the site.", "rates": [{"celsius": 300, "log10_per_second": {"r²SCAN+rVV10": null, "HSE06-D3(BJ)": 4.5, "rev-vdW-DF2": null, "RPBE": 0.2}}, {"celsius": 400, "log10_per_second": {"r²SCAN+rVV10": null, "HSE06-D3(BJ)": 4.0, "rev-vdW-DF2": null, "RPBE": 0.4}}]}, {"of": "From the adsorbed complex over saddle 1. The molecule can desorb instead, so this doesn't rank gases by how readily they react. In RPBE another saddle or minimum gives a larger rise, so there the step is probably slower.", "rates": [{"celsius": 100, "log10_per_second": {"r²SCAN+rVV10": 7.3, "HSE06-D3(BJ)": 7.2, "rev-vdW-DF2": null, "RPBE": null}}, {"celsius": 200, "log10_per_second": {"r²SCAN+rVV10": 8.4, "HSE06-D3(BJ)": 8.4, "rev-vdW-DF2": null, "RPBE": null}}, {"celsius": 300, "log10_per_second": {"r²SCAN+rVV10": 9.2, "HSE06-D3(BJ)": 9.2, "rev-vdW-DF2": null, "RPBE": null}}, {"celsius": 400, "log10_per_second": {"r²SCAN+rVV10": 9.8, "HSE06-D3(BJ)": 9.8, "rev-vdW-DF2": null, "RPBE": null}}]}, {"of": "Backwards from the path's end over saddle 1.", "rates": [{"celsius": 100, "log10_per_second": {"r²SCAN+rVV10": -7.7, "HSE06-D3(BJ)": -12.3, "rev-vdW-DF2": -4.4, "RPBE": -1.4}, "spread_in_decades": 7.9}, {"celsius": 200, "log10_per_second": {"r²SCAN+rVV10": -3.2, "HSE06-D3(BJ)": -6.9, "rev-vdW-DF2": -0.7, "RPBE": 1.8}, "spread_in_decades": 6.2}, {"celsius": 300, "log10_per_second": {"r²SCAN+rVV10": -0.3, "HSE06-D3(BJ)": -3.3, "rev-vdW-DF2": 1.8, "RPBE": 3.8}, "spread_in_decades": 5.1}, {"celsius": 400, "log10_per_second": {"r²SCAN+rVV10": 1.8, "HSE06-D3(BJ)": -0.8, "rev-vdW-DF2": 3.6, "RPBE": 5.3}, "spread_in_decades": 4.4}]}]}, "notes": ["Where two minima follow each other on the path, the saddle between them wasn't located. They can differ in conformation or in bonding.", "A separate search over sites and conformers found no product of this equation alone that lies more than 0.05 eV below this path's.", "In rev-vdW-DF2 the atoms' moments differ much from r²SCAN+rVV10's in saddle 1."], "states": {"about": "All of these are r²SCAN+rVV10's, unless a key names another method. An atom's number is its place in the cell, and a bonded neighbour is any atom within about 1.3 times the sum of the covalent radii, which at a saddle can be a mere contact. Energies count from the surface before the step, with any arriving gas far away. An imaginary wavenumber is from DFT's curvature along a direction that the optimiser's model gave, so its size is a lower limit. Stiff vibrations are the harmonic ones above 1300 cm⁻¹, of the atoms around the reacting bonds alone. Atoms' moments are Hirshfeld's. A slab's gap and edges are those of the whole thin slab at its k-points, surface states and underside included, so they aren't the material's own. Those points omit Γ, so they can overstate even the slab's gap, and serve only to compare states. Where a molecule has no bound empty level, its LUMO is a state of its box. The dipole is the whole cell's, and is positive where its positive end is on top.", "in_order": [{"state": "the surface before the step", "is": "a minimum", "lengths_Å": {"C145–H149": 1.1}, "stiff_vibrations_per_cm": [1444, 1458, 1501, 2958, 3010, 3052], "bonded_neighbours_Å": {"C145": "H148 1.10, H149 1.10, H150 1.10, N146 1.45", "H149": "C145 1.10"}, "bader_charges_e": {"C145": 0.37, "H149": 0.02}, "gap_eV": {"r²SCAN+rVV10": 1.12, "HSE06-D3(BJ)": 2.07}, "band_edges_from_the_vacuum_eV": {"r²SCAN+rVV10": {"highest_filled": -5.37, "lowest_empty": -4.25}, "HSE06-D3(BJ)": {"highest_filled": -6.0, "lowest_empty": -3.93}}, "dipole_e_Å": 0.47}, {"state": "the arriving gas", "is": "a molecule of O₃", "bonded_neighbours_Å": {"O154": "O155 1.27", "O156": "O155 1.27"}, "bader_charges_e": {"O154": -0.1, "O156": -0.1}, "moments_muB": {"molecule": 0.0, "O154": 0.34, "O156": -0.34}, "homo_lumo_gap_eV": {"r²SCAN+rVV10": 2.37, "HSE06-D3(BJ)": 4.42}}, {"state": "the adsorbed complex", "is": "a minimum off the path, the lowest that was found with the gas whole, which may lie at another site", "energy_eV": -1.34, "lengths_Å": {"O154–Ti100": 2.15, "O156–Ti100": 2.15}, "stiff_vibrations_per_cm": [1427, 1465, 1480, 2968, 3049, 3123], "bonded_neighbours_Å": {"Ti100": "O113 1.85, O109 1.87, O94 1.97, O91 1.99, O83 2.11, O154 2.15, O156 2.15", "O154": "O155 1.34, Ti100 2.15", "O156": "O155 1.35, Ti100 2.15"}, "bader_charges_e": {"Ti100": 2.37, "O154": -0.37, "O156": -0.4, "sum over the atoms from the gas": -0.7}, "moments_muB": {"cell": 0.0, "N128": -0.62, "O155": 0.38, "O154": 0.29, "O156": 0.27}, "gap_eV": {"r²SCAN+rVV10": 1.24, "HSE06-D3(BJ)": 2.22}, "dipole_e_Å": 1.18, "other_bonds_since_the_reactants": "Ti100–O154, Ti100–O156 and O112–Ti126 formed"}, {"state": "the path's start", "is": "a minimum", "energy_eV": -1.15, "lengths_Å": {"C145–O154": 3.12, "H149–O156": 2.61, "C145–H149": 1.1}, "other_bonds_since_the_reactants": "Ti101–O154 formed"}, {"state": "saddle 1", "is": "a saddle", "energy_eV": -0.8, "lengths_Å": {"C145–O154": 3.14, "H149–O156": 1.41, "C145–H149": 1.24}, "angles_deg": {"H149–C145–O154": 45, "C145–H149–O156": 176}, "imaginary_wavenumber_per_cm": 918, "stiff_vibrations_per_cm": [1397, 1414, 1483, 3008, 3154], "bonded_neighbours_Å": {"C145": "H148 1.09, H150 1.10, H149 1.24, N146 1.37", "H149": "C145 1.24", "O154": "O155 1.39, Ti101 2.02", "O156": "O155 1.30"}, "bader_charges_e": {"C145": 0.38, "H149": 0.28, "O154": -0.49, "O156": -0.28, "sum over the atoms from the gas": -0.68}, "moments_muB": {"cell": 0.0, "N146": 0.31, "O155": -0.27, "O156": -0.19, "O154": -0.13}, "gap_eV": {"r²SCAN+rVV10": 1.17, "HSE06-D3(BJ)": 2.01}, "dipole_e_Å": 1.13, "other_bonds_since_the_reactants": "Ti101–O154 formed"}, {"state": "intermediate 1", "is": "a minimum", "energy_eV": -2.49, "lengths_Å": {"C145–O154": 2.38, "H149–O156": 0.98, "C145–H149": 3.87}, "stiff_vibrations_per_cm": [1375, 1468, 1636, 3108, 3249, 3573], "bonded_neighbours_Å": {"C145": "H148 1.08, H150 1.09, N146 1.28", "H149": "O156 0.98", "O154": "O155 1.42, Ti101 1.98", "O156": "H149 0.98, O155 1.44"}, "bader_charges_e": {"C145": 0.79, "H149": 0.59, "O154": -0.56, "O156": -0.6, "sum over the atoms from the gas": -1.22}, "gap_eV": {"r²SCAN+rVV10": 1.86, "HSE06-D3(BJ)": 3.03}, "dipole_e_Å": 1.08, "other_bonds_since_the_reactants": "Ti101–O154 formed"}, {"state": "intermediate 2", "is": "a minimum", "energy_eV": -2.49, "lengths_Å": {"C145–O154": 2.39, "H149–O156": 0.98, "C145–H149": 3.87}, "other_bonds_since_the_reactants": "Ti101–O154 formed"}, {"state": "saddle 2", "is": "a saddle", "energy_eV": -2.43, "lengths_Å": {"C145–O154": 1.88, "H149–O156": 0.98, "C145–H149": 3.65}, "angles_deg": {"H149–C145–O154": 40, "C145–H149–O156": 47}, "imaginary_wavenumber_per_cm": 130, "stiff_vibrations_per_cm": [1385, 1396, 1527, 3096, 3229, 3574], "bonded_neighbours_Å": {"C145": "H148 1.08, H150 1.09, N146 1.32", "H149": "O156 0.98", "O154": "O155 1.42, Ti101 2.11", "O156": "H149 0.98, O155 1.43"}, "bader_charges_e": {"C145": 0.77, "H149": 0.59, "O154": -0.52, "O156": -0.58, "sum over the atoms from the gas": -1.16}, "gap_eV": {"r²SCAN+rVV10": 1.6, "HSE06-D3(BJ)": 2.58}, "dipole_e_Å": 0.81, "other_bonds_since_the_reactants": "Ti101–O154 formed"}, {"state": "the path's end", "is": "a minimum", "energy_eV": -2.54, "lengths_Å": {"C145–O154": 1.51, "H149–O156": 0.98, "C145–H149": 3.47}, "stiff_vibrations_per_cm": [1305, 1358, 1407, 1468, 3022, 3148, 3571], "bonded_neighbours_Å": {"C145": "H148 1.09, H150 1.10, N146 1.39, O154 1.51", "H149": "O156 0.98", "O154": "O155 1.45, C145 1.51, Ti101 2.34", "O156": "H149 0.98, O155 1.41"}, "bader_charges_e": {"C145": 0.81, "H149": 0.59, "O154": -0.57, "O156": -0.55, "sum over the atoms from the gas": -1.17}, "gap_eV": {"r²SCAN+rVV10": 1.01, "HSE06-D3(BJ)": 1.95}, "dipole_e_Å": 0.53, "other_bonds_since_the_reactants": "Ti101–O154 formed"}]}, "structures": {"about": "Positions in Å of the reacting groups and the atoms that hold them, with the vacuum along +z. The slab is periodic in its plane, so two bonded atoms may be printed a cell apart. The minima and saddles are r²SCAN+rVV10's.", "the path's start": "Ti101 7.56 9.49 15.57; C145 9.62 7.22 18.94; N146 8.63 6.49 19.69; H148 9.40 7.18 17.87; H149 9.62 8.27 19.24; H150 10.62 6.80 19.11; O154 7.64 9.14 17.48; O155 7.65 10.32 18.41; O156 7.64 9.94 19.60", "saddle 1": "Ti101 7.58 9.49 15.51; C145 9.71 7.15 19.17; N146 8.85 6.29 19.81; H148 9.75 7.04 18.09; H149 9.25 8.29 19.33; H150 10.70 7.25 19.64; O154 7.92 9.08 17.46; O155 8.58 10.02 18.26; O156 8.65 9.55 19.47", "saddle 2": "Ti101 7.57 9.46 15.53; C145 9.06 7.89 18.36; N146 8.46 7.20 19.32; H148 9.26 7.39 17.43; H149 8.83 11.45 17.58; H150 9.74 8.69 18.64; O154 7.87 9.13 17.59; O155 7.81 10.20 18.51; O156 9.02 10.96 18.40", "the path's end": "Ti101 7.58 9.45 15.46; C145 8.98 8.10 18.32; N146 8.37 7.30 19.28; H148 9.29 7.54 17.44; H149 8.98 11.48 17.52; H150 9.83 8.68 18.70; O154 8.07 9.15 17.73; O155 8.07 10.30 18.62; O156 9.24 11.04 18.35"}, "notes_on_the_results": {"doubts": ["The prepared surface is metastable. In r²SCAN+rVV10 the step before also gave a product 0.73 eV lower, in which a further proton or ligand had moved.", "In the adsorbed complex the surface's own atoms have moments of 1.2 μB in all, where they had almost none. So an electron has already passed, or a bond has opened, and any value that counts from that state isn't from the unreacted gas."]}, "run_times": ["search for the lowest product with the learned potential PET-MAD and D3(BJ), 2 runs (156 to 163 atoms): 810 to 918 s each on 16 vCPUs (AMD EPYC).", "first guesses at the step's saddles with the learned potential PET-MAD and D3(BJ), 2 runs (156 to 163 atoms): 754 to 971 s each on 16 vCPUs (AMD EPYC).", "relaxations with a learned potential, and not DFT, 3 runs (153 to 156 atoms): 41 to 48 s each on one shared H100.", "checks of the proposed structures with the learned potential PET-MAD and D3(BJ), 3 runs (156 to 163 atoms): 94 to 408 s each on 8 vCPUs (AMD EPYC, Intel Xeon).", "r²SCAN+rVV10 relaxation in our DFT code, with the learned potential PET-MAD choosing the steps, 15 runs (126 to 156 atoms): 74 to 3,774 s each on 16 vCPUs (AMD EPYC, Intel Xeon).", "r²SCAN+rVV10 single point in our DFT code, with a search for lower electronic states, 21 runs (126 to 156 atoms): 214 to 1,580 s each on 16 vCPUs (AMD EPYC, Intel Xeon).", "r²SCAN+rVV10 relaxation of a molecule in our DFT code, with the learned potential PET-MAD choosing the steps (37 atoms): 52 s on 16 vCPUs (AMD EPYC).", "r²SCAN+rVV10 single point of a molecule in our DFT code, with a search for lower electronic states (37 atoms): 44 s on 16 vCPUs (AMD EPYC).", "search for the step's paths with the learned potential PET-MAD and D3(BJ) (156 atoms): 20,599 s on 16 vCPUs (AMD EPYC).", "searches for saddles and their ends with a learned potential, and not DFT, 3 runs (156 atoms): 21 to 566 s each on one shared H100.", "turning groups about their bonds, with no energies: 4 s on 4 vCPUs (AMD EPYC).", "r²SCAN+rVV10 relaxation of a molecule in our DFT code, with the learned potential PET-MAD choosing the steps, 2 runs (3 atoms): 18 to 55 s each on 8 vCPUs (AMD EPYC).", "r²SCAN+rVV10 single point of a molecule in our DFT code, with a search for lower electronic states, 2 runs (3 atoms): 31 to 55 s each on 8 vCPUs (AMD EPYC).", "r²SCAN+rVV10 search for saddles and their ends in our DFT code, with the learned potential PET-MAD choosing the steps (156 atoms): 42,894 s on 16 vCPUs (Intel Xeon).", "rev-vdW-DF2 single point of a molecule in our DFT code, with a search for lower electronic states (3 atoms): 19 s on 8 vCPUs (AMD EPYC).", "RPBE single point of a molecule in our DFT code, with a search for lower electronic states (3 atoms): 10 s on 8 vCPUs (AMD EPYC).", "HSE06-D3(BJ) single point of a molecule in our DFT code, with a search for lower electronic states (3 atoms): 12 s on 8 vCPUs (AMD EPYC).", "rev-vdW-DF2 single point in our DFT code, with a search for lower electronic states (153 atoms): 424 s on 16 vCPUs (AMD EPYC).", "RPBE single point in our DFT code, with a search for lower electronic states (153 atoms): 179 s on 16 vCPUs (AMD EPYC).", "HSE06-D3(BJ) single point in our DFT code, with a search for lower electronic states (153 atoms): 39 s on one H200.", "rev-vdW-DF2 single points on 5 structures in our DFT code, with a search for lower electronic states (156 atoms): 3,367 s on 16 vCPUs (Intel Xeon).", "RPBE single points on 5 structures in our DFT code, with a search for lower electronic states (156 atoms): 2,861 s on 16 vCPUs (Intel Xeon).", "HSE06-D3(BJ) single points on 5 structures in our DFT code, with a search for lower electronic states (156 atoms): 183 s on one H100.", "r²SCAN+rVV10 force constants by finite differences in our DFT code, 6 runs (153 to 156 atoms): 1,246 to 11,398 s each on 16 vCPUs (AMD EPYC, Intel Xeon).", "r²SCAN+rVV10 force constants by finite differences in our DFT code (3 atoms): 103 s on 8 vCPUs (AMD EPYC)."]}